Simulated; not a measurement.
{"formula": "Pd5Pt6Au", "space_group": "Immm", "property": "orbital make-up of the electronic states", "method": {"name": "r²SCAN, with Löwdin's projections of the states", "program": "our DFT code", "known_error": "In our tests on 61 crystals, our DFT code and VASP agreed within 0.05 eV on a centre and 1 point on a share nine times in ten, but another choice of orbitals often changes a share by 10 to 60% of itself, and typically moves a centre by 0.1 eV, or by 0.3 for an early metal's d and 0.7 for a metal's p."}, "notes": ["Our DFT code projects the states on free atoms' orbitals, made orthogonal by Löwdin's method, and our own script averages over energy, so counts and shares are approximate.", "A shell's centre is the mean energy of the middle 80% of its filled states, over all its element's atoms, and its marks are the means around their 10% and 90% points. Its count includes its share of the bonds, so a formally empty shell has one too.", "Energies are from the Fermi level, and states are counted down to −12 eV. A shell may have gaps between its marks, so its centre is a mean and needn't be a level. Weight in a distant band can pull a mark far out, and the centre too.", "Densities of states are of both spins, and are converged to about 5%, except beside narrow peaks and in dips. Those at the Fermi level are averaged over about 0.1 eV, so beside a steep edge they take in its tail.", "The rest of the states lies in shells that aren't named, such as most elements' outer s, or in no orbital, as between the atoms. Most metals' empty p shells aren't projected on, so their neighbours' counts and shares take in part of that weight.", "These states are calculated without spin–orbit coupling, which would split Au 5d and Pt 5d."], "caution": "The crystal's structure or ground state is in some doubt; see the notes after the results.", "structure": {"cell": {"a": 3.924, "b": 7.94, "c": 11.773}, "sites": [["Pd", "2a", 0, 0, 0], ["Pd", "4i", 0, 0, 0.3334], ["Pd", "4j", 0.5, 0, 0.1674], ["Pt", "4h", 0, 0.2555, 0.5], ["Pt", "8l", 0, 0.2472, 0.1678], ["Au", "2d", 0.5, 0, 0.5]], "relaxed_in": "r²SCAN", "starting_structure": "a calculated one from the Alexandria database"}, "values": {"filled_shells": {"Pd 4d": {"electrons_per_atom": 9.2, "centre_eV": -2.71, "lower_mark_eV": -5.2, "upper_mark_eV": -0.5}, "Pt 5d": {"electrons_per_atom": 9.0, "centre_eV": -3.04, "lower_mark_eV": -5.5, "upper_mark_eV": -0.5}, "Au 5d": {"electrons_per_atom": 9.7, "centre_eV": -4.32, "lower_mark_eV": -6.1, "upper_mark_eV": -1.4}}, "states_at_the_fermi_level_per_eV_per_atom": 1.58, "mean_states_per_eV_per_atom_in_ranges_from_the_fermi_level": {"−1.5 to 0 eV": 1.53, "−0.3 to 0 eV": 1.81, "0 to 0.3 eV": 1.17, "0 to 1.5 eV": 0.5}, "shares_at_the_fermi_level_percent": {"Pt 5d": 54, "Pd 4d": 40, "Au 5d": 2, "the rest": 4}, "states_at_the_fermi_level_per_eV_per_atom_of_its_element": {"Pd 4d": 1.5, "Pt 5d": 1.7, "Au 5d": 0.45}}, "ground_state": {"method": "r²SCAN", "program": "our DFT code", "energy_above_hull_meV_per_atom": 34, "magnetic_order": "ferromagnetic", "kind_of_order_is_decided_in_this_method": false}, "notes_on_the_results": {"notes": ["Within 1.5 eV of the Fermi level the density of states, per eV and atom and averaged over about 0.1 eV, is highest (1.89) at −0.30 eV. Within 1.5 eV of the Fermi level it is lowest (0.25) at +1.25 eV.", "The remaining notes are on the crystal's structure and ground state.", "The magnetic order is undecided, since the lowest states are too close to rank with confidence. DFT often gives a metal weak moments that the real one lacks, so this one's may not be real.", "The moments vanish in a run with spin–orbit coupling, so the magnetic order that is given may exist only without it."]}, "run_times": {"this_property": ["Our DFT code, r²SCAN single point with density of states, 2 runs (12 atoms, 19×19×19 k-mesh for the density of states, spin-polarised): 4.2 min (10×10×10 k-mesh) and 7.0 min (15×15×15 k-mesh) on 16 vCPUs (AMD EPYC)."]}}